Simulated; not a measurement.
{"molecule": "TiMeF", "what": "How fluoro(methyl)titanium ionises, takes up an electron and breaks into ions, in the gas", "formula": "CH3FTi", "ligands": {"Me": "methyl"}, "about": "Each species is calculated as one molecule in vacuum, in its lowest form found. Molecules are chosen to fill series, and some have never been made.", "series": ["The ions of MMeF, in the gas", "The ions of TiFX, in the gas", "The ions of TiMeX, in the gas", "The ions of TiMe₂₋ₙFₙ, in the gas", "The ions of TiMeFₙ, in the gas", "Ions by the loss of Me from MMeF, in the gas", "Ions by the loss of X from TiFX, in the gas", "Ions by the loss of Me from TiMeX, in the gas", "Ions by the loss of Me from TiMeFₙ, in the gas", "Ions by the loss of F from MMeF, in the gas", "Ions by the loss of F from TiFX, in the gas", "Ions by the loss of X from TiMeX, in the gas", "Ions by the loss of F from TiMeFₙ, in the gas"], "method": {"program": "PySCF 2.15.1, with density fitting. Our own code converges most of its orbitals, by direct minimisation, moves the atoms, and does some of its sums in a faster order.", "structures": "Relaxed in ωB97X-D3(BJ) and def2-TZVP (def2-SVP on C and H past 12 atoms), with core potentials beyond Kr, and with diffuse s and p functions for an anion. Differences of its forces gave the harmonic vibrations. Hirshfeld's charges and spins rest on spherical, spin-restricted Hartree–Fock atoms in their ground configurations, with fractional fillings.", "search": "A neutral's shapes, conformers and spins were searched with the learned potential OrbMol-v2, and then with DFT. Each ion was relaxed in its likely spins, first in def2-SVP, from the neutral's structure, from forms that the potential proposed and, with up to 8 atoms, from stretched and bent ones. It's the lowest form that any start reached, even if its bonds changed. Other isomers weren't searched for, and may lie lower.", "energies": "Differences of single points on those structures, with all electrons and scalar relativity (X2C), in x2c-TZVPPall with diffuse s, p and d functions (on H, x2c-TZVPall with a diffuse s). Each electronic state is the lowest found in ωB97X-D3(BJ), and the other methods start from it. Open shells are unrestricted, and so is a singlet where that was found to lower it. The main method is ωB97M-V, whose VV10 term is added after convergence, and B2GP-PLYP is a double hybrid. Each species has the spin that is lowest in ωB97M-V, unless all three other functionals put another lower. PBE0, and r²SCAN more so, tend to spread a hole or an extra electron too widely, which makes such ions too stable. An anion counts only if it holds its electron, in ωB97M-V and at its own structure, since the energy of one that doesn't depends on the basis.", "CCSD(T)": "On BHandHLYP's determinant of the same state, in x2c-QZVPPall with diffuse s to f functions (on H, x2c-TZVPPall with diffuse s and p). The empty orbitals are cut to the natural ones with fillings over about 10⁻⁴, and MP2 adds the rest. The valence is correlated, with the outer core of groups 1 to 12 and the filled d shell of groups 13 and 14. It isn't extrapolated to a complete basis.", "shared_terms": "Every method's value includes the same spin–orbit shift, from two-component X2C with Boettger's screening, in a split-valence basis, with 30% exact and 70% non-collinear Slater exchange, whose spin part is scaled where a transition metal's spin would otherwise change. In tests that scaling itself lowered a state by up to 0.14 eV (2% of an ionisation energy), and which states had it isn't recorded. The shift can also miss much of a degenerate level's lowering, which matters most in small radicals of heavy metals. Adiabatic values and thresholds are for 0 K, with the same unscaled zero-point energies. Vertical ones have none. An affinity is positive where the anion lies below the neutral.", "neutrals_whose_search_was_refined_in_PBE0-D3(BJ)_in_dft": ["TiF", "CH3", "TiMe"]}, "checks_against_measurements": ["On 24 measured vertical ionisation energies of transition metals' compounds (d⁰ and d¹⁰ halides and oxides, metallocenes and two carbonyls), ωB97M-V is off by a mean of 0.22 eV (2.3%), which passes the limit of 5% that was set beforehand, as do its trends. It had no case like this one, so this counts as unchecked.", "On 23 measured adiabatic ionisation energies of transition metals' compounds (small oxides, carbonyls, Cp compounds and three monofluorides), ωB97M-V is off by a mean of 0.22 eV (2.9%), which passes the limit of 5% that was set beforehand, as do its trends. It had no case like this one, so this counts as unchecked.", "On 36 measured adiabatic electron affinities of transition metals' compounds (mostly oxides and carbonyls, with only two halides), ωB97M-V is off by a mean of 0.20 eV (9.8%), which passes the limit of 12% that was set beforehand, as do its trends. It had no case like this one, so this counts as unchecked.", "On 14 measured vertical detachment energies (two thirds of them of metal halides' closed-shell anions), ωB97M-V is off by a mean of 0.13 eV (2.7%), but that is too few to judge. It gave no value for 1 more. Its mean signed error is -2.0%, and its largest is 0.22 eV. Its differences between related molecules are 17% off, and 5 of the 5 that are clearly not zero have the right sign. The other methods' mean errors are PBE0-D3(BJ) 11.1% on 14, r²SCAN-D4 15.0% on 14, B2GP-PLYP-D3(BJ) 5.4% on 14, CCSD(T) 1.2% on 14.", "On 16 measured thresholds of dissociative ionisation (of halomethanes, three hydrides and three carbonyls), ωB97M-V is off by a mean of 0.25 eV (2.1%), which passes the limit of 3% that was set beforehand, as do its trends. It had no case like this one, so this counts as unchecked.", "Vertical affinities and the other thresholds have no check of their own."], "check_of_the_search": "120 of these molecules, of up to 25 atoms, were drawn at random and calculated again from other starts, with twice the search. Of 63 main-group ones, 59 kept their ionisation energies and adiabatic affinity within 0.05 eV (about 0.5% of an ionisation energy), and in 1 a value changed by over 0.2 eV or only one search found the ion. Of 57 with a transition metal, 54 kept their ionisation energies and adiabatic affinity within 0.05 eV (about 0.5% of an ionisation energy), and in none a value changed by over 0.2 eV or only one search found the ion.", "check_in_a_second_code": "Psi4 1.11 repeated ωB97M-V's single points for 56 small molecules drawn at random, from its own first guess and with no search for the electronic state. Of 99 adiabatic ionisation energies and affinities, 88 agree within 0.02 eV (about 0.2% of an ionisation energy, or 1% of an affinity), and 9 differ by over 0.1 eV. In 8 of those Psi4's total energies are the higher, as they would be if it stopped in a higher state. The median difference is 0.3 meV. ", "doubts": ["Some of these results are doubtful; see the notes after them."], "ionisation": {"vertical_ionisation_energy": {"eV": {"ωB97M-V": 7.39, "PBE0-D3(BJ)": 7.43, "r²SCAN-D4": 7.41, "B2GP-PLYP-D3(BJ)": 7.44, "CCSD(T)": 7.45}, "agreement": "They agree on its sign, and span 0.06 eV (1% of ωB97M-V's).", "of_which_eV": {"spin–orbit": 0.0}}, "adiabatic_ionisation_energy": {"eV": {"ωB97M-V": 7.19, "PBE0-D3(BJ)": 7.21, "r²SCAN-D4": 7.21, "B2GP-PLYP-D3(BJ)": 7.24, "CCSD(T)": 7.25}, "agreement": "They agree on its sign, and span 0.06 eV (1% of ωB97M-V's).", "of_which_eV": {"zero-point": 0.01, "spin–orbit": 0.0}}, "the_ion's_relaxation_from_the_neutral's_structure_in_ωB97M-V_eV": -0.21, "the_orbital_that_is_emptied_in_ωB97M-V": {"percent_on": {"Ti 3d": 47, "Ti 4s": 44, "beyond the free atoms' filled and partly filled shells": 5}, "rms_radius_Å": 1.6, "without_that_electron_it_is_a": "doublet"}}, "attachment": {"vertical_electron_affinity": {"eV": {"ωB97M-V": 0.67, "PBE0-D3(BJ)": 0.6, "r²SCAN-D4": 0.59, "B2GP-PLYP-D3(BJ)": 0.54, "CCSD(T)": 0.79}, "agreement": "They agree on its sign, and span 0.25 eV (37% of ωB97M-V's).", "of_which_eV": {"spin–orbit": 0.0}}, "adiabatic_electron_affinity": {"eV": {"ωB97M-V": 0.73, "PBE0-D3(BJ)": 0.63, "r²SCAN-D4": 0.62, "B2GP-PLYP-D3(BJ)": 0.58, "CCSD(T)": 0.82}, "agreement": "They agree on its sign, and span 0.24 eV (33% of ωB97M-V's).", "of_which_eV": {"zero-point": 0.03, "spin–orbit": 0.0}}, "anion's_vertical_detachment_energy": {"eV": {"ωB97M-V": 0.73, "PBE0-D3(BJ)": 0.66, "r²SCAN-D4": 0.65, "B2GP-PLYP-D3(BJ)": 0.59, "CCSD(T)": 0.84}, "agreement": "They agree on its sign, and span 0.25 eV (34% of ωB97M-V's).", "of_which_eV": {"spin–orbit": 0.0}}, "the_ion's_relaxation_from_the_neutral's_structure_in_ωB97M-V_eV": -0.02, "the_extra_electron's_orbital_in_the_relaxed_anion_in_ωB97M-V": {"percent_on": {"Ti 4s": 57, "Ti 3d": 23, "beyond the free atoms' filled and partly filled shells": 17}, "rms_radius_Å": 2.5, "without_that_electron_it_is_a": "triplet"}}, "breaking": {"a_threshold_is": "The least energy that an electron has to bring, for two parts at rest in their lowest forms. An ion can appear later than that, since no barrier or rate of breaking is calculated, and attachment happens only at the molecule's resonances, which aren't calculated either. A negative threshold means that the step gives out energy. To break a bond into neutrals or an ion pair, an electron usually has to excite the molecule first, which can take several eV more than the energy given. Only the breaks that are listed were calculated, and another, such as one within a ligand or the loss of H2 or HX, may need less.", "breaks": [{"parts": [{"species": "TiF", "name": "titanium monofluoride", "spins": {"TiF": "quartet", "TiF⁺": "triplet", "TiF⁻": "triplet"}, "in_ωB97M-V_eV": {"adiabatic ionisation energy": 6.82, "adiabatic electron affinity": 0.97}}, {"species": "CH3", "name": "methyl radical", "spins": {"CH3": "doublet", "CH3⁺": "singlet", "CH3⁻": "singlet"}, "in_ωB97M-V_eV": {"adiabatic ionisation energy": 9.74, "adiabatic electron affinity": 0.05}}], "thresholds": [{"bond dissociation energy at 0 K": "TiMeF → TiF + CH3", "eV": {"ωB97M-V": 2.76, "PBE0-D3(BJ)": 2.66, "r²SCAN-D4": 2.61, "B2GP-PLYP-D3(BJ)": 2.71, "CCSD(T)": 2.85}, "agreement": "They agree on its sign, and span 0.24 eV (9% of ωB97M-V's).", "of_which_eV": {"zero-point": -0.11, "spin–orbit": 0.0}}, {"dissociative ionisation": "e⁻ + TiMeF → TiF⁺ + CH3 + 2 e⁻", "eV": {"ωB97M-V": 9.58, "PBE0-D3(BJ)": 9.66, "r²SCAN-D4": 9.74, "B2GP-PLYP-D3(BJ)": 9.6, "CCSD(T)": 9.77}, "agreement": "They agree on its sign, and span 0.19 eV (2% of ωB97M-V's).", "of_which_eV": {"zero-point": -0.1, "spin–orbit": 0.0}, "dissociation_energy_of_TiMeF⁺_into_these_in_ωB97M-V_eV": 2.39}, {"dissociative ionisation": "e⁻ + TiMeF → TiF + CH3⁺ + 2 e⁻", "eV": {"ωB97M-V": 12.49, "PBE0-D3(BJ)": 12.65, "r²SCAN-D4": 12.76, "B2GP-PLYP-D3(BJ)": 12.49, "CCSD(T)": 12.66}, "agreement": "They agree on its sign, and span 0.27 eV (2% of ωB97M-V's).", "of_which_eV": {"zero-point": -0.07, "spin–orbit": 0.0}, "dissociation_energy_of_TiMeF⁺_into_these_in_ωB97M-V_eV": 5.3}, {"dissociative attachment": "e⁻ + TiMeF → TiF⁻ + CH3", "eV": {"ωB97M-V": 1.79, "PBE0-D3(BJ)": 1.86, "r²SCAN-D4": 1.88, "B2GP-PLYP-D3(BJ)": 1.8, "CCSD(T)": 1.76}, "agreement": "They agree on its sign, and span 0.12 eV (7% of ωB97M-V's).", "of_which_eV": {"zero-point": -0.11, "spin–orbit": 0.0}, "dissociation_energy_of_TiMeF⁻_into_these_in_ωB97M-V_eV": 2.52}, {"dissociative attachment": "e⁻ + TiMeF → TiF + CH3⁻", "eV": {"ωB97M-V": 2.7, "PBE0-D3(BJ)": 2.73, "r²SCAN-D4": 2.74, "B2GP-PLYP-D3(BJ)": 2.76, "CCSD(T)": 2.8}, "agreement": "They agree on its sign, and span 0.10 eV (4% of ωB97M-V's).", "of_which_eV": {"zero-point": -0.14, "spin–orbit": 0.0}, "dissociation_energy_of_TiMeF⁻_into_these_in_ωB97M-V_eV": 3.43}, {"ion pair": "e⁻ + TiMeF → TiF⁺ + CH3⁻ + e⁻", "eV": {"ωB97M-V": 9.53, "PBE0-D3(BJ)": 9.74, "r²SCAN-D4": 9.87, "B2GP-PLYP-D3(BJ)": 9.65, "CCSD(T)": 9.72}, "agreement": "They agree on its sign, and span 0.34 eV (4% of ωB97M-V's).", "of_which_eV": {"zero-point": -0.13, "spin–orbit": 0.0}}]}, {"parts": [{"species": "TiMe", "name": "methyltitanium", "spins": {"TiMe": "quartet", "TiMe⁺": "triplet", "TiMe⁻": "triplet"}, "in_ωB97M-V_eV": {"adiabatic ionisation energy": 6.26, "adiabatic electron affinity": 0.74}}, {"species": "F", "name": "fluorine atom", "spins": {"F": "doublet", "F⁺": "triplet", "F⁻": "singlet"}, "in_ωB97M-V_eV": {"adiabatic ionisation energy": 17.43, "adiabatic electron affinity": 3.34}}], "thresholds": [{"bond dissociation energy at 0 K": "TiMeF → TiMe + F", "eV": {"ωB97M-V": 6.39, "PBE0-D3(BJ)": 6.23, "r²SCAN-D4": 6.4, "B2GP-PLYP-D3(BJ)": 6.42, "CCSD(T)": 6.55}, "agreement": "They agree on its sign, and span 0.32 eV (5% of ωB97M-V's).", "of_which_eV": {"zero-point": -0.06, "spin–orbit": 0.0}}, {"dissociative ionisation": "e⁻ + TiMeF → TiMe⁺ + F + 2 e⁻", "eV": {"ωB97M-V": 12.65, "PBE0-D3(BJ)": 12.67, "r²SCAN-D4": 12.99, "B2GP-PLYP-D3(BJ)": 12.73, "CCSD(T)": 12.94}, "agreement": "They agree on its sign, and span 0.34 eV (3% of ωB97M-V's).", "of_which_eV": {"zero-point": -0.05, "spin–orbit": 0.0}, "dissociation_energy_of_TiMeF⁺_into_these_in_ωB97M-V_eV": 5.46}, {"dissociative ionisation": "e⁻ + TiMeF → TiMe + F⁺ + 2 e⁻", "eV": {"ωB97M-V": 23.82, "PBE0-D3(BJ)": 23.66, "r²SCAN-D4": 23.92, "B2GP-PLYP-D3(BJ)": 23.79, "CCSD(T)": 23.88}, "agreement": "They agree on its sign, and span 0.26 eV (1% of ωB97M-V's).", "of_which_eV": {"zero-point": -0.06, "spin–orbit": 0.0}, "dissociation_energy_of_TiMeF⁺_into_these_in_ωB97M-V_eV": 16.63}, {"dissociative attachment": "e⁻ + TiMeF → TiMe⁻ + F", "eV": {"ωB97M-V": 5.65, "PBE0-D3(BJ)": 5.64, "r²SCAN-D4": 5.86, "B2GP-PLYP-D3(BJ)": 5.72, "CCSD(T)": 5.66}, "agreement": "They agree on its sign, and span 0.22 eV (4% of ωB97M-V's).", "of_which_eV": {"zero-point": -0.09, "spin–orbit": 0.0}, "dissociation_energy_of_TiMeF⁻_into_these_in_ωB97M-V_eV": 6.37}, {"dissociative attachment": "e⁻ + TiMeF → TiMe + F⁻", "eV": {"ωB97M-V": 3.06, "PBE0-D3(BJ)": 3.01, "r²SCAN-D4": 3.11, "B2GP-PLYP-D3(BJ)": 3.06, "CCSD(T)": 3.21}, "agreement": "They agree on its sign, and span 0.20 eV (7% of ωB97M-V's).", "of_which_eV": {"zero-point": -0.06, "spin–orbit": 0.0}, "dissociation_energy_of_TiMeF⁻_into_these_in_ωB97M-V_eV": 3.78}, {"ion pair": "e⁻ + TiMeF → TiMe⁺ + F⁻ + e⁻", "eV": {"ωB97M-V": 9.32, "PBE0-D3(BJ)": 9.45, "r²SCAN-D4": 9.7, "B2GP-PLYP-D3(BJ)": 9.38, "CCSD(T)": 9.59}, "agreement": "They agree on its sign, and span 0.38 eV (4% of ωB97M-V's).", "of_which_eV": {"zero-point": -0.05, "spin–orbit": 0.0}}]}], "notes": ["In ωB97M-V the lowest dissociative ionisation here is e⁻ + TiMeF → TiF⁺ + CH3 + 2 e⁻, at 9.58 eV. It's the lowest in the other methods too.", "In ωB97M-V the lowest dissociative attachment here is e⁻ + TiMeF → TiF⁻ + CH3, at 1.79 eV. It's the lowest in the other methods too."]}, "structures": [{"species": "TiMeF", "spin": "triplet", "⟨S²⟩_in_ωB97M-V": 2.01, "spins_relaxed": ["singlet", "triplet"], "electronic_energies_of_other_low_spins_over_this_one_eV": {"singlet": {"ωB97M-V": 0.34, "PBE0-D3(BJ)": 0.39, "r²SCAN-D4": 0.39, "B2GP-PLYP-D3(BJ)": 0.42, "note": "This is a mixture of spins (⟨S²⟩ is 1.00 in ωB97M-V), so the pure singlet's gap may differ much. It's probably about twice as large."}}, "starts_relaxed": {"by the learned potential": 50, "by DFT": 10}, "in_ωB97X-D3(BJ)": {"parts": [{"part": "Ti", "count": 1, "Hirshfeld_charge_e": 0.53, "Hirshfeld_spin": 1.97}, {"part": "Me", "count": 1, "distances_Å": {"Ti–C": 2.111}, "Hirshfeld_charge_e": -0.23, "Hirshfeld_spin": 0.02}, {"part": "F", "count": 1, "distances_Å": {"Ti–F": 1.808}, "Hirshfeld_charge_e": -0.3, "Hirshfeld_spin": 0.02}], "angles_degrees": {"C–Ti–F": [128]}, "zero_point_energy_eV": 0.962, "harmonic_wavenumbers_cm⁻¹": "95 130 409 414 534 678 1172 1433 1439 3014 3080 3124", "atoms_Å": "Ti 0.000 0.000 0.000; C -0.408 0.525 -2.003; H -1.451 0.854 -2.110; H -0.247 -0.296 -2.708; H 0.232 1.361 -2.319; F 0.644 -1.563 0.641"}}, {"species": "TiMeF⁺", "spin": "doublet", "⟨S²⟩_in_ωB97M-V": 0.76, "spins_relaxed": ["doublet", "quartet"], "starts_relaxed": {"by the learned potential": 24, "by DFT": 7}, "in_ωB97X-D3(BJ)": {"parts": [{"part": "Ti", "count": 1, "Hirshfeld_charge_e": 1.15, "Hirshfeld_spin": 1.02}, {"part": "Me", "count": 1, "distances_Å": {"Ti–C": 2.004}, "Hirshfeld_charge_e": 0.02, "Hirshfeld_spin": -0.02}, {"part": "F", "count": 1, "distances_Å": {"Ti–F": 1.725}, "Hirshfeld_charge_e": -0.18, "Hirshfeld_spin": 0.0}], "angles_degrees": {"C–Ti–F": [119]}, "zero_point_energy_eV": 0.976, "harmonic_wavenumbers_cm⁻¹": "97 158 366 471 607 810 1218 1390 1401 3006 3086 3140", "atoms_Å": "Ti 0.000 0.000 0.000; C -0.364 0.581 -1.883; H -1.433 0.826 -1.977; H -0.109 -0.202 -2.603; H 0.227 1.482 -2.102; F 0.642 -1.578 0.270"}}, {"species": "TiMeF⁻", "spin": "doublet", "⟨S²⟩_in_ωB97M-V": 0.87, "spins_relaxed": ["doublet", "quartet"], "electronic_energies_of_other_low_spins_over_this_one_eV": {"quartet": {"ωB97M-V": 0.3, "PBE0-D3(BJ)": 0.13, "r²SCAN-D4": 0.11, "B2GP-PLYP-D3(BJ)": 0.23}}, "starts_relaxed": {"by the learned potential": 40, "by DFT": 12}, "in_ωB97X-D3(BJ)": {"parts": [{"part": "Ti", "count": 1, "Hirshfeld_charge_e": -0.23, "Hirshfeld_spin": 1.03}, {"part": "Me", "count": 1, "distances_Å": {"Ti–C": 2.15}, "Hirshfeld_charge_e": -0.4, "Hirshfeld_spin": -0.03}, {"part": "F", "count": 1, "distances_Å": {"Ti–F": 1.851}, "Hirshfeld_charge_e": -0.36, "Hirshfeld_spin": 0.01}], "angles_degrees": {"C–Ti–F": [132]}, "zero_point_energy_eV": 0.932, "harmonic_wavenumbers_cm⁻¹": "93 102 347 351 480 596 1112 1435 1435 2968 3031 3083", "atoms_Å": "Ti 0.000 0.000 0.000; C -0.423 0.460 -2.057; H -1.468 0.807 -2.117; H -0.289 -0.338 -2.797; H 0.218 1.308 -2.352; F 0.591 -1.545 0.830"}}], "notes_on_the_results": {"doubts": ["In the reference determinant of CCSD(T), TiMeF⁻ is a mixture of spins (⟨S²⟩ is 1.22, against 0.75 for a pure doublet), which makes CCSD(T) and B2GP-PLYP-D3(BJ) less sure.", "In the reference determinant of CCSD(T), TiMeF⁻ at the neutral's structure is a mixture of spins (⟨S²⟩ is 1.20, against 0.75 for a pure doublet), which makes CCSD(T) and B2GP-PLYP-D3(BJ) less sure."]}, "run_times": ["search over shapes, conformers and spins, with the learned potential OrbMol-v2 (6 atoms): 26 s on 4 vCPUs (AMD EPYC).", "ωB97X-D3(BJ) relaxations of a neutral species, with its vibrations, and its single points in four functionals and with spin–orbit coupling, and its ions at that structure, its Hartree–Fock orbitals and its dipole in small fields, in PySCF, 5 runs (1 to 6 atoms): 14 to 673 s each on 4 vCPUs (AMD EPYC).", "CCSD(T) in a quadruple-zeta basis, in PySCF, 3 runs (6 atoms): 183 to 991 s each on 8 vCPUs (AMD EPYC).", "search over the ions' shapes, conformers and spins, with the learned potential OrbMol-v2, 3 runs (4 to 6 atoms): 17 to 24 s each on 4 vCPUs (AMD EPYC, Intel Xeon).", "ωB97X-D3(BJ) relaxations of a cation, with its vibrations, and its single points in four functionals and with spin–orbit coupling, in PySCF, 5 runs (1 to 6 atoms): 10 to 256 s each on 4 vCPUs (AMD EPYC).", "ωB97X-D3(BJ) relaxations of an anion, with its vibrations, and its single points in four functionals and with spin–orbit coupling, in PySCF, 5 runs (1 to 6 atoms): 13 to 708 s each on 4 vCPUs (AMD EPYC, Intel Xeon).", "CCSD(T) in a quadruple-zeta basis, in PySCF, 12 runs (1 to 5 atoms): 7 to 231 s each on 4 vCPUs (AMD EPYC, Intel Xeon)."]}